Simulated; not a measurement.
{"formula": "VIr5", "space_group": "Cmmm", "property": "orbital make-up of the electronic states", "method": {"name": "r²SCAN, with Löwdin's projections of the states", "program": "our DFT code", "known_error": "In our tests on 61 crystals, our DFT code and VASP agreed within 0.05 eV on a centre and 1 point on a share nine times in ten, but another choice of orbitals often changes a share by 10 to 60% of itself, and typically moves a centre by 0.1 eV, or by 0.3 for an early metal's d and 0.7 for a metal's p."}, "notes": ["Our DFT code projects the states on free atoms' orbitals, made orthogonal by Löwdin's method, and our own script averages over energy, so counts and shares are approximate.", "A shell's centre is the mean energy of the middle 80% of its filled states, over all its element's atoms, and its marks are the means around their 10% and 90% points. Its count includes its share of the bonds, so a formally empty shell has one too.", "Energies are from the Fermi level, and states are counted down to −12 eV, or −17 for V 3d. A shell may have gaps between its marks, so its centre is a mean and needn't be a level. Weight in a distant band can pull a mark far out, and the centre too.", "Densities of states are of both spins, and are converged to about 5%, except beside narrow peaks and in dips. Those at the Fermi level are averaged over about 0.1 eV, so beside a steep edge they take in its tail.", "The rest of the states lies in shells that aren't named, such as most elements' outer s, or in no orbital, as between the atoms. Most metals' empty p shells aren't projected on, so their neighbours' counts and shares take in part of that weight.", "These states are calculated without spin–orbit coupling, which would split Ir 5d."], "values": {"filled_shells": {"V 3d": {"electrons_per_atom": 3.8, "centre_eV": -2.65, "lower_mark_eV": -6.0, "upper_mark_eV": -0.6}, "Ir 5d": {"electrons_per_atom": 7.9, "centre_eV": -3.77, "lower_mark_eV": -6.6, "upper_mark_eV": -0.9}}, "states_at_the_fermi_level_per_eV_per_atom": 0.57, "mean_states_per_eV_per_atom_in_ranges_from_the_fermi_level": {"−1.5 to 0 eV": 0.95, "−0.3 to 0 eV": 0.6, "0 to 0.3 eV": 0.61, "0 to 1.5 eV": 0.96}, "shares_at_the_fermi_level_percent": {"Ir 5d": 80, "V 3d": 12, "the rest": 7}, "states_at_the_fermi_level_per_eV_per_atom_of_its_element": {"V 3d": 0.43, "Ir 5d": 0.55}}, "structure": {"cell": {"a": 3.823, "b": 11.431, "c": 3.832}, "sites": [["V", "2a", 0, 0, 0], ["Ir", "2c", 0.5, 0, 0.5], ["Ir", "4i", 0, 0.3389, 0], ["Ir", "4j", 0, 0.1646, 0.5]], "relaxed_in": "r²SCAN", "starting_structure": "a calculated one from the Alexandria database"}, "ground_state": {"method": "r²SCAN", "program": "our DFT code", "energy_above_hull_meV_per_atom": 15, "magnetic_order": "none"}, "notes_on_the_results": {"notes": ["Within 1.5 eV of the Fermi level the density of states, per eV and atom and averaged over about 0.1 eV, is highest (1.51) at the upper end of that range. Within 1.5 eV of the Fermi level it is lowest (0.56) at −0.05 eV."]}, "run_times": {"this_property": ["Our DFT code, r²SCAN single point with density of states (6 atoms, 900 k-points, 5,508-point k-mesh for the density of states): 21 s on 16 vCPUs (AMD EPYC)."]}}